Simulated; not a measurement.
{"series": "On fluorinated α-Al₂O₃(0001), with 10.2 F per nm², BL₃ hands one L to one Al atom, and leaves with one of the surface's halogen atoms", "what_changes": "the ligand L", "about": "These values are gathered from the members' own records, and the series may have further members that aren't given here. A pair of members is compared in the methods that have both. The methods disagree on it if two put it in opposite orders, each by more than any stated margin, and it's otherwise too close to tell if one is within that margin. Signs are counted likewise. A percentage is null where the mean size is within the margin. Agreement between methods doesn't show that they're right.", "quantities": [{"quantity": "the barrier from the lowest earlier minimum on the surface to the saddle, in eV", "methods_and_checks": ["A model of a step in thermal atomic layer etching. Materials and reagents are varied systematically, so this pair needn't be a known or workable etch. A star marks what is bound to the surface. Each gas is the one written molecule, though some would condense or form dimers, as those of Al and Ga do strongly. Plane-wave PAW DFT on slabs in the DFT code, with no zero-point terms. A learned potential proposed the structures, r²SCAN+rVV10 converged them, and any other method is a single point on those. This sort missed our check against the temperatures at which chlorosilanes begin to exchange Cl for F on fluoride powders, which tests only an order. Over 14 cases, the path's highest point over the free reagent in r²SCAN+rVV10 put 16 of 22 like pairs (73%) in the measured order, where the mark was 75% and chance gives 50%. No other reagent or sort of surface was tested. Si(CH₃)₄, which doesn't react, lay above SiCl₄ on 5 of the 5 fluorides that have both values, where the mark was 5 of 6. No single step's measured barrier was found. RPBE has no dispersion term, so can put a state that dispersion binds, as it does a large adsorbed molecule, far too high. The methods' agreement is therefore also counted without it. A search with twice the effort and another seed led DFT to a highest saddle or a product over 0.1 eV lower in 8 of 28 repeated cases (by up to 1.19 eV), and to another sort of outcome in 3. On bare oxides alone, it found a lower one in 4 of 7. "], "members": [{"member": "Br", "note": "F* + BBr₃ → Br* + BFBr₂. B goes to a terminal F of the same Al atom. The B–F bond forms before the path's start. Any barrier on the way into that adduct is unknown. It's on the prepared surface, which can rebuild to a lower form. A path with no barrier was found."}, {"member": "CH₃", "note": "F* + B(CH₃)₃ → CH₃* + BF(CH₃)₂. B goes to a terminal F of the same Al atom. In r²SCAN+rVV10 this path's own products lie 0.1 eV above the saddle. It's on the prepared surface, which can rebuild to a lower form. Its own record lists a doubt.", "r²SCAN+rVV10": 0.38, "HSE06-D3(BJ)": 0.35, "rev-vdW-DF2": 0.37, "RPBE": 0.44, "ωB97M-V": 0.39}, {"member": "Cl", "note": "F* + BCl₃ → Cl* + BFCl₂. B goes to a terminal F of the same Al atom. The B–F bond forms before the path's start. Any barrier on the way into that adduct is unknown. It's on the prepared surface, which can rebuild to a lower form. Its own record lists a doubt.", "r²SCAN+rVV10": 0.07, "HSE06-D3(BJ)": 0.08, "rev-vdW-DF2": 0.06, "RPBE": 0.05, "ωB97M-V": 0.07}], "agreement": {"margin": 0.03, "all methods but RPBE": {"on_each_member's_sign": {"agree": 2, "disagree": 0}, "on_each_pair's_order": {"agree": 1, "disagree": 0}}, "all methods": {"on_each_member's_sign": {"agree": 2, "disagree": 0}, "on_each_pair's_order": {"agree": 1, "disagree": 0}}, "HSE06-D3(BJ) against r²SCAN+rVV10": {"on_each_member's_sign": {"agree": 2, "disagree": 0}, "on_each_pair's_order": {"agree": 1, "disagree": 0}, "mean_difference": -0.01, "mean_absolute_difference_as_percent_of_the_mean_size": 8.9, "mean_absolute_difference_in_changes_between_members_as_percent_of_their_mean_size": 12.9}, "rev-vdW-DF2 against r²SCAN+rVV10": {"on_each_member's_sign": {"agree": 2, "disagree": 0}, "on_each_pair's_order": {"agree": 1, "disagree": 0}, "mean_difference": -0.01, "mean_absolute_difference_as_percent_of_the_mean_size": 4.4, "mean_absolute_difference_in_changes_between_members_as_percent_of_their_mean_size": 0.0}, "ωB97M-V against r²SCAN+rVV10": {"on_each_member's_sign": {"agree": 2, "disagree": 0}, "on_each_pair's_order": {"agree": 1, "disagree": 0}, "mean_difference": 0.005, "mean_absolute_difference_as_percent_of_the_mean_size": 2.2, "mean_absolute_difference_in_changes_between_members_as_percent_of_their_mean_size": 3.2}, "RPBE against r²SCAN+rVV10": {"on_each_member's_sign": {"agree": 2, "disagree": 0}, "on_each_pair's_order": {"agree": 1, "disagree": 0}, "mean_difference": 0.02, "mean_absolute_difference_as_percent_of_the_mean_size": 17.8, "mean_absolute_difference_in_changes_between_members_as_percent_of_their_mean_size": 25.8}}}, {"quantity": "the largest rise on the whole way from the reactants to the products, any desorption included, in eV", "methods_and_checks": ["A model of a step in thermal atomic layer etching. Materials and reagents are varied systematically, so this pair needn't be a known or workable etch. A star marks what is bound to the surface. Each gas is the one written molecule, though some would condense or form dimers, as those of Al and Ga do strongly. Plane-wave PAW DFT on slabs in the DFT code, with no zero-point terms. A learned potential proposed the structures, r²SCAN+rVV10 converged them, and any other method is a single point on those. This sort missed our check against the temperatures at which chlorosilanes begin to exchange Cl for F on fluoride powders, which tests only an order. Over 14 cases, the path's highest point over the free reagent in r²SCAN+rVV10 put 16 of 22 like pairs (73%) in the measured order, where the mark was 75% and chance gives 50%. No other reagent or sort of surface was tested. Si(CH₃)₄, which doesn't react, lay above SiCl₄ on 5 of the 5 fluorides that have both values, where the mark was 5 of 6. No single step's measured barrier was found. RPBE has no dispersion term, so can put a state that dispersion binds, as it does a large adsorbed molecule, far too high. The methods' agreement is therefore also counted without it. A search with twice the effort and another seed led DFT to a highest saddle or a product over 0.1 eV lower in 8 of 28 repeated cases (by up to 1.19 eV), and to another sort of outcome in 3. On bare oxides alone, it found a lower one in 4 of 7. "], "members": [{"member": "Br", "note": "F* + BBr₃ → Br* + BFBr₂. B goes to a terminal F of the same Al atom. The B–F bond forms before the path's start. Any barrier on the way into that adduct is unknown. It's on the prepared surface, which can rebuild to a lower form. No saddle was found on its path. Its own record lists a doubt.", "r²SCAN+rVV10": 0.49, "HSE06-D3(BJ)": 0.44, "rev-vdW-DF2": 0.31, "RPBE": 0.6, "ωB97M-V": 0.49}, {"member": "CH₃", "note": "F* + B(CH₃)₃ → CH₃* + BF(CH₃)₂. B goes to a terminal F of the same Al atom. In r²SCAN+rVV10 this path's own products lie 0.1 eV above the saddle. It's on the prepared surface, which can rebuild to a lower form. In r²SCAN+rVV10 it is the leaving molecule's desorption (with any later settling of the surface), after the exchange, from the most strongly bound state that a separate search found, into which no path was calculated. Along the path alone it's 0.50 eV. Its own record lists a doubt.", "r²SCAN+rVV10": 0.93, "HSE06-D3(BJ)": 0.8, "rev-vdW-DF2": 0.72, "RPBE": 0.94, "ωB97M-V": 0.89}, {"member": "Cl", "note": "F* + BCl₃ → Cl* + BFCl₂. B goes to a terminal F of the same Al atom. The B–F bond forms before the path's start. Any barrier on the way into that adduct is unknown. It's on the prepared surface, which can rebuild to a lower form. In r²SCAN+rVV10 it is the leaving molecule's desorption (with any later settling of the surface), after the exchange, from the most strongly bound state that a separate search found, into which no path was calculated. Along the path alone it's 0.36 eV. Its own record lists a doubt.", "r²SCAN+rVV10": 0.52, "HSE06-D3(BJ)": 0.42, "rev-vdW-DF2": 0.34, "RPBE": 0.53, "ωB97M-V": 0.51}], "agreement": {"margin": 0.03, "all methods but RPBE": {"on_each_member's_sign": {"agree": 3, "disagree": 0}, "on_each_pair's_order": {"agree": 2, "disagree": 0, "too_close_to_tell": 1}}, "all methods": {"on_each_member's_sign": {"agree": 3, "disagree": 0}, "on_each_pair's_order": {"agree": 2, "disagree": 0, "too_close_to_tell": 1}}, "HSE06-D3(BJ) against r²SCAN+rVV10": {"on_each_member's_sign": {"agree": 3, "disagree": 0}, "on_each_pair's_order": {"agree": 2, "disagree": 0, "too_close_to_tell": 1}, "mean_difference": -0.0933, "mean_absolute_difference_as_percent_of_the_mean_size": 14.4, "mean_absolute_difference_in_changes_between_members_as_percent_of_their_mean_size": 18.2}, "rev-vdW-DF2 against r²SCAN+rVV10": {"on_each_member's_sign": {"agree": 3, "disagree": 0}, "on_each_pair's_order": {"agree": 2, "disagree": 0, "too_close_to_tell": 1}, "mean_difference": -0.19, "mean_absolute_difference_as_percent_of_the_mean_size": 29.4, "mean_absolute_difference_in_changes_between_members_as_percent_of_their_mean_size": 6.8}, "ωB97M-V against r²SCAN+rVV10": {"on_each_member's_sign": {"agree": 3, "disagree": 0}, "on_each_pair's_order": {"agree": 2, "disagree": 0, "too_close_to_tell": 1}, "mean_difference": -0.0167, "mean_absolute_difference_as_percent_of_the_mean_size": 2.6, "mean_absolute_difference_in_changes_between_members_as_percent_of_their_mean_size": 9.1}, "RPBE against r²SCAN+rVV10": {"on_each_member's_sign": {"agree": 3, "disagree": 0}, "on_each_pair's_order": {"agree": 2, "disagree": 0, "too_close_to_tell": 1}, "mean_difference": 0.0433, "mean_absolute_difference_as_percent_of_the_mean_size": 6.7, "mean_absolute_difference_in_changes_between_members_as_percent_of_their_mean_size": 22.7}}}, {"quantity": "the saddle's energy from the gas, in eV", "methods_and_checks": ["A model of a step in thermal atomic layer etching. Materials and reagents are varied systematically, so this pair needn't be a known or workable etch. A star marks what is bound to the surface. Each gas is the one written molecule, though some would condense or form dimers, as those of Al and Ga do strongly. Plane-wave PAW DFT on slabs in the DFT code, with no zero-point terms. A learned potential proposed the structures, r²SCAN+rVV10 converged them, and any other method is a single point on those. This sort missed our check against the temperatures at which chlorosilanes begin to exchange Cl for F on fluoride powders, which tests only an order. Over 14 cases, the path's highest point over the free reagent in r²SCAN+rVV10 put 16 of 22 like pairs (73%) in the measured order, where the mark was 75% and chance gives 50%. No other reagent or sort of surface was tested. Si(CH₃)₄, which doesn't react, lay above SiCl₄ on 5 of the 5 fluorides that have both values, where the mark was 5 of 6. No single step's measured barrier was found. RPBE has no dispersion term, so can put a state that dispersion binds, as it does a large adsorbed molecule, far too high. The methods' agreement is therefore also counted without it. A search with twice the effort and another seed led DFT to a highest saddle or a product over 0.1 eV lower in 8 of 28 repeated cases (by up to 1.19 eV), and to another sort of outcome in 3. On bare oxides alone, it found a lower one in 4 of 7. "], "members": [{"member": "Br", "note": "F* + BBr₃ → Br* + BFBr₂. B goes to a terminal F of the same Al atom. The B–F bond forms before the path's start. Any barrier on the way into that adduct is unknown. It's on the prepared surface, which can rebuild to a lower form. A path with no barrier was found."}, {"member": "CH₃", "note": "F* + B(CH₃)₃ → CH₃* + BF(CH₃)₂. B goes to a terminal F of the same Al atom. In r²SCAN+rVV10 this path's own products lie 0.1 eV above the saddle. It's on the prepared surface, which can rebuild to a lower form. Its own record lists a doubt.", "r²SCAN+rVV10": -0.02, "HSE06-D3(BJ)": 0.01, "rev-vdW-DF2": 0.13, "RPBE": 0.94, "ωB97M-V": -0.01}, {"member": "Cl", "note": "F* + BCl₃ → Cl* + BFCl₂. B goes to a terminal F of the same Al atom. The B–F bond forms before the path's start. Any barrier on the way into that adduct is unknown. It's on the prepared surface, which can rebuild to a lower form. Its own record lists a doubt.", "r²SCAN+rVV10": -0.43, "HSE06-D3(BJ)": -0.43, "rev-vdW-DF2": -0.26, "RPBE": 0.53, "ωB97M-V": -0.45}], "agreement": {"margin": 0.03, "all methods but RPBE": {"on_each_member's_sign": {"agree": 1, "disagree": 0, "too_close_to_tell": 1}, "on_each_pair's_order": {"agree": 1, "disagree": 0}}, "all methods": {"on_each_member's_sign": {"agree": 0, "disagree": 1, "too_close_to_tell": 1}, "on_each_pair's_order": {"agree": 1, "disagree": 0}}, "HSE06-D3(BJ) against r²SCAN+rVV10": {"on_each_member's_sign": {"agree": 1, "disagree": 0, "too_close_to_tell": 1}, "on_each_pair's_order": {"agree": 1, "disagree": 0}, "mean_difference": 0.015, "mean_absolute_difference_as_percent_of_the_mean_size": 6.7, "mean_absolute_difference_in_changes_between_members_as_percent_of_their_mean_size": 7.3}, "rev-vdW-DF2 against r²SCAN+rVV10": {"on_each_member's_sign": {"agree": 1, "disagree": 0, "too_close_to_tell": 1}, "on_each_pair's_order": {"agree": 1, "disagree": 0}, "mean_difference": 0.16, "mean_absolute_difference_as_percent_of_the_mean_size": 71.1, "mean_absolute_difference_in_changes_between_members_as_percent_of_their_mean_size": 4.9}, "ωB97M-V against r²SCAN+rVV10": {"on_each_member's_sign": {"agree": 1, "disagree": 0, "too_close_to_tell": 1}, "on_each_pair's_order": {"agree": 1, "disagree": 0}, "mean_difference": -0.005, "mean_absolute_difference_as_percent_of_the_mean_size": 6.7, "mean_absolute_difference_in_changes_between_members_as_percent_of_their_mean_size": 7.3}, "RPBE against r²SCAN+rVV10": {"on_each_member's_sign": {"agree": 0, "disagree": 1, "too_close_to_tell": 1}, "on_each_pair's_order": {"agree": 1, "disagree": 0}, "mean_difference": 0.96, "mean_absolute_difference_as_percent_of_the_mean_size": 426.7, "mean_absolute_difference_in_changes_between_members_as_percent_of_their_mean_size": 0.0}}}, {"quantity": "the adsorption energy, in eV", "methods_and_checks": ["A model of a step in thermal atomic layer etching. Materials and reagents are varied systematically, so this pair needn't be a known or workable etch. A star marks what is bound to the surface. Each gas is the one written molecule, though some would condense or form dimers, as those of Al and Ga do strongly. Plane-wave PAW DFT on slabs in the DFT code, with no zero-point terms. A learned potential proposed the structures, r²SCAN+rVV10 converged them, and any other method is a single point on those. This sort missed our check against the temperatures at which chlorosilanes begin to exchange Cl for F on fluoride powders, which tests only an order. Over 14 cases, the path's highest point over the free reagent in r²SCAN+rVV10 put 16 of 22 like pairs (73%) in the measured order, where the mark was 75% and chance gives 50%. No other reagent or sort of surface was tested. Si(CH₃)₄, which doesn't react, lay above SiCl₄ on 5 of the 5 fluorides that have both values, where the mark was 5 of 6. No single step's measured barrier was found. RPBE has no dispersion term, so can put a state that dispersion binds, as it does a large adsorbed molecule, far too high. The methods' agreement is therefore also counted without it. A search with twice the effort and another seed led DFT to a highest saddle or a product over 0.1 eV lower in 8 of 28 repeated cases (by up to 1.19 eV), and to another sort of outcome in 3. On bare oxides alone, it found a lower one in 4 of 7. "], "members": [{"member": "Br", "note": "F* + BBr₃ → Br* + BFBr₂. The gas is bound as an adduct, by its B to the surface's F. It's on the prepared surface, which can rebuild to a lower form. Its own record lists a doubt.", "r²SCAN+rVV10": -0.57, "HSE06-D3(BJ)": -0.65, "rev-vdW-DF2": -0.36, "RPBE": 0.6, "ωB97M-V": -0.61}, {"member": "CH₃", "note": "F* + B(CH₃)₃ → CH₃* + BF(CH₃)₂. It's on the prepared surface, which can rebuild to a lower form. Its own record lists a doubt.", "r²SCAN+rVV10": -0.4, "HSE06-D3(BJ)": -0.34, "rev-vdW-DF2": -0.24, "RPBE": 0.5, "ωB97M-V": -0.41}, {"member": "Cl", "note": "F* + BCl₃ → Cl* + BFCl₂. The gas is bound as an adduct, by its B to the surface's F. It's on the prepared surface, which can rebuild to a lower form. Its own record lists a doubt.", "r²SCAN+rVV10": -0.51, "HSE06-D3(BJ)": -0.51, "rev-vdW-DF2": -0.32, "RPBE": 0.49, "ωB97M-V": -0.52}], "agreement": {"margin": 0.03, "all methods but RPBE": {"on_each_member's_sign": {"agree": 3, "disagree": 0}, "on_each_pair's_order": {"agree": 3, "disagree": 0}}, "all methods": {"on_each_member's_sign": {"agree": 0, "disagree": 3}, "on_each_pair's_order": {"agree": 0, "disagree": 2, "too_close_to_tell": 1}}, "HSE06-D3(BJ) against r²SCAN+rVV10": {"on_each_member's_sign": {"agree": 3, "disagree": 0}, "on_each_pair's_order": {"agree": 3, "disagree": 0}, "mean_difference": -0.00667, "mean_absolute_difference_as_percent_of_the_mean_size": 9.5, "mean_absolute_difference_in_changes_between_members_as_percent_of_their_mean_size": 82.4}, "rev-vdW-DF2 against r²SCAN+rVV10": {"on_each_member's_sign": {"agree": 3, "disagree": 0}, "on_each_pair's_order": {"agree": 3, "disagree": 0}, "mean_difference": 0.187, "mean_absolute_difference_as_percent_of_the_mean_size": 37.8, "mean_absolute_difference_in_changes_between_members_as_percent_of_their_mean_size": 29.4}, "ωB97M-V against r²SCAN+rVV10": {"on_each_member's_sign": {"agree": 3, "disagree": 0}, "on_each_pair's_order": {"agree": 3, "disagree": 0}, "mean_difference": -0.02, "mean_absolute_difference_as_percent_of_the_mean_size": 4.1, "mean_absolute_difference_in_changes_between_members_as_percent_of_their_mean_size": 17.6}, "RPBE against r²SCAN+rVV10": {"on_each_member's_sign": {"agree": 0, "disagree": 3}, "on_each_pair's_order": {"agree": 0, "disagree": 2, "too_close_to_tell": 1}, "mean_difference": 1.02, "mean_absolute_difference_as_percent_of_the_mean_size": 207.4, "mean_absolute_difference_in_changes_between_members_as_percent_of_their_mean_size": 158.8}}}, {"quantity": "the reaction energy, in eV", "methods_and_checks": ["A model of a step in thermal atomic layer etching. Materials and reagents are varied systematically, so this pair needn't be a known or workable etch. A star marks what is bound to the surface. Each gas is the one written molecule, though some would condense or form dimers, as those of Al and Ga do strongly. Plane-wave PAW DFT on slabs in the DFT code, with no zero-point terms. A learned potential proposed the structures, r²SCAN+rVV10 converged them, and any other method is a single point on those. This sort missed our check against the temperatures at which chlorosilanes begin to exchange Cl for F on fluoride powders, which tests only an order. Over 14 cases, the path's highest point over the free reagent in r²SCAN+rVV10 put 16 of 22 like pairs (73%) in the measured order, where the mark was 75% and chance gives 50%. No other reagent or sort of surface was tested. Si(CH₃)₄, which doesn't react, lay above SiCl₄ on 5 of the 5 fluorides that have both values, where the mark was 5 of 6. No single step's measured barrier was found. RPBE has no dispersion term, so can put a state that dispersion binds, as it does a large adsorbed molecule, far too high. The methods' agreement is therefore also counted without it. A search with twice the effort and another seed led DFT to a highest saddle or a product over 0.1 eV lower in 8 of 28 repeated cases (by up to 1.19 eV), and to another sort of outcome in 3. On bare oxides alone, it found a lower one in 4 of 7. "], "members": [{"member": "Br", "note": "F* + BBr₃ → Br* + BFBr₂. It's on the prepared surface, which can rebuild to a lower form. Its own record lists a doubt.", "r²SCAN+rVV10": -0.49, "HSE06-D3(BJ)": -0.58, "rev-vdW-DF2": -0.44, "RPBE": -0.35, "ωB97M-V": -0.55}, {"member": "CH₃", "note": "F* + B(CH₃)₃ → CH₃* + BF(CH₃)₂. It's on the prepared surface, which can rebuild to a lower form. Its own record lists a doubt.", "r²SCAN+rVV10": 0.1, "HSE06-D3(BJ)": 0.02, "rev-vdW-DF2": 0.04, "RPBE": 0.09, "ωB97M-V": 0.04}, {"member": "Cl", "note": "F* + BCl₃ → Cl* + BFCl₂. It's on the prepared surface, which can rebuild to a lower form. Its own record lists a doubt.", "r²SCAN+rVV10": -0.4, "HSE06-D3(BJ)": -0.46, "rev-vdW-DF2": -0.35, "RPBE": -0.29, "ωB97M-V": -0.44}], "agreement": {"margin": 0.03, "all methods but RPBE": {"on_each_member's_sign": {"agree": 2, "disagree": 0, "too_close_to_tell": 1}, "on_each_pair's_order": {"agree": 3, "disagree": 0}}, "all methods": {"on_each_member's_sign": {"agree": 2, "disagree": 0, "too_close_to_tell": 1}, "on_each_pair's_order": {"agree": 3, "disagree": 0}}, "HSE06-D3(BJ) against r²SCAN+rVV10": {"on_each_member's_sign": {"agree": 2, "disagree": 0, "too_close_to_tell": 1}, "on_each_pair's_order": {"agree": 3, "disagree": 0}, "mean_difference": -0.0767, "mean_absolute_difference_as_percent_of_the_mean_size": 23.2, "mean_absolute_difference_in_changes_between_members_as_percent_of_their_mean_size": 5.1}, "rev-vdW-DF2 against r²SCAN+rVV10": {"on_each_member's_sign": {"agree": 3, "disagree": 0}, "on_each_pair's_order": {"agree": 3, "disagree": 0}, "mean_difference": 0.0133, "mean_absolute_difference_as_percent_of_the_mean_size": 16.2, "mean_absolute_difference_in_changes_between_members_as_percent_of_their_mean_size": 18.6}, "ωB97M-V against r²SCAN+rVV10": {"on_each_member's_sign": {"agree": 3, "disagree": 0}, "on_each_pair's_order": {"agree": 3, "disagree": 0}, "mean_difference": -0.0533, "mean_absolute_difference_as_percent_of_the_mean_size": 16.2, "mean_absolute_difference_in_changes_between_members_as_percent_of_their_mean_size": 3.4}, "RPBE against r²SCAN+rVV10": {"on_each_member's_sign": {"agree": 3, "disagree": 0}, "on_each_pair's_order": {"agree": 3, "disagree": 0}, "mean_difference": 0.08, "mean_absolute_difference_as_percent_of_the_mean_size": 26.3, "mean_absolute_difference_in_changes_between_members_as_percent_of_their_mean_size": 25.4}}}]}